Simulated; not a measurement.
{"formula": "Nb8Co2RhSb4", "space_group": "I-42m", "property": "relaxed structure and formation energy", "method": {"name": "r²SCAN", "program": "dft", "known_error": "On magnetic metals in our tests, it missed measured formation enthalpies by 0.08 eV per atom and volumes by 2% on average. Its competing phases and elements may have used any of our builds. Put on one zero, their energies agreed within 0.13 meV per atom in nine of ten, but about one magnetic run in fifty ended in another state."}, "notes": ["A learned potential took the relaxation's first steps, and DFT finished it. No distortion of lower symmetry was looked for, except any that an order of spins or orbitals brings, so the crystal may be unstable against one.", "The values with spin–orbit coupling rest on a further run, with no atom moved and the spins started along c. All the others leave it out.", "The hull is built from a list of measured and predicted phases of these elements, in the same method. Most of those were relaxed by a learned potential and then loosely by DFT, which in a few left the potential's cell as it was.", "In our tests the cohesive energies of 22 transition metals missed by 0.4 eV per atom on average, and a compound carries its elements' errors in proportion.", "The states at the Fermi level are averaged over about 0.1 eV.", "Our list of phases has no other structure of this formula, so none was compared.", "r²SCAN puts the magnetic metals Cr, Fe and Co too low in energy beside many of their compounds, so one that has been made can seem unstable, most of all where that element is among its competing phases. In our tests, the formation energies of CoSb, Co₂P, Zr₂Co, HfCo₂, FeGe, FeSi and Cr₃Si lay about 0.1 to 0.2 eV per atom above measured ones, but those of Pt's alloys with Cr or Fe (CrPt₃, FePt, FePt₃ and Fe₃Pt) lay about as far below.", "r²SCAN can give a metal moments that are too large, or that the real one lacks, and can choose the wrong order."], "values": {"formation_energy_eV_per_atom": -0.313, "energy_above_hull_meV_per_atom": 76, "cohesive_energy_eV_per_atom": 5.42, "band_gap_eV": 0.0, "states_at_fermi_level_per_eV_per_atom": 0.71, "unenhanced_sommerfeld_coefficient_mJ_per_K2_per_mol_of_atoms": 1.67, "density_g_per_cm3": 8.92, "volume_Å3_per_atom": 18.0, "magnetic_order": "antiferromagnetic", "kind_of_order_is_decided_in_this_method": true, "net_moment_μB_per_formula_unit": 0.0, "formation_energy_with_spin_orbit_eV_per_atom": -0.313, "band_gap_with_spin_orbit_eV": 0.0, "states_at_fermi_level_with_spin_orbit_per_eV_per_atom": 0.71, "dimensions_of_bonding": 3, "is_polar": false, "nearest_neighbours_Å": {"Co–Co": 2.47, "Rh–Sb": 2.58, "Nb–Co": 2.59}, "neighbours": {"Nb": "2 Co at 2.59 and 2.63 Å, 4 Sb at 2.86 to 3.08 Å and 7 Nb at 2.93 to 3.25 Å", "Co": "2 Co at 2.47 Å and 8 Nb (4 at 2.59 and 4 at 2.63 Å)", "Rh": "4 Sb at 2.58 Å [tetrahedron, angles 107 to 116°]", "Sb": "1 Rh at 2.58 Å and 8 Nb at 2.86 to 3.08 Å"}, "shortest_distances_of_other_pairs_Å": {"Nb–Rh": 3.42, "Sb–Sb": 3.79}, "lowest_mixture_of_other_formulas": [{"formula": "Nb3Sb", "space_group": "Pm-3n", "share_of_atoms": 0.483, "formation_energy_eV_per_atom": -0.364, "structure_is_from": "the Materials Project"}, {"formula": "Nb4Co5Sb5", "space_group": "I-4", "share_of_atoms": 0.222, "formation_energy_eV_per_atom": -0.366, "structure_is_from": "OQMD"}, {"formula": "Nb4Rh5Sb5", "space_group": "I-4", "share_of_atoms": 0.187, "formation_energy_eV_per_atom": -0.632, "structure_is_from": "OQMD"}, {"formula": "NbCo", "space_group": "Pm-3m", "share_of_atoms": 0.108, "formation_energy_eV_per_atom": -0.127, "structure_is_from": "the Materials Project"}], "energy_above_that_mixture_meV_per_atom": 76}, "structure": {"cell": {"a": 10.447, "c": 4.949}, "sites": [["Nb", "16j", 0.0815, 0.2957, 0.2411], ["Co", "4c", 0, 0.5, 0], ["Rh", "2a", 0, 0, 0], ["Sb", "8i", 0.1477, 0.1477, 0.722]], "relaxed_in": "r²SCAN", "before_relaxation": {"source": "a calculated one, made by putting other elements into a structure from the Materials Project or the Crystallography Open Database and relaxing it with the learned potential PET-OMat", "space_group": "I-42m", "cell": {"a": 10.494, "c": 4.961}, "sites": [["Nb", "16j", 0.0815, 0.2962, 0.238], ["Co", "4c", 0, 0.5, 0], ["Rh", "2a", 0, 0, 0], ["Sb", "8i", 0.1476, 0.1476, 0.7194]]}}, "notes_on_the_results": {"notes": ["The formation energy is relative to bcc Nb, ferromagnetic fcc Co (lower in r²SCAN than its usual form), fcc Rh and rhombohedral Sb."]}, "run_times": {"relaxation_and_ground_state": ["The learned potential PET-OMat, first guess at the structure, which DFT may not use (15 atoms): 7 s on 4 vCPUs (Intel Xeon).", "r²SCAN single point, 4 runs (15 atoms): from 17 s (160 k-points, light settings) to 36 s (45 k-points, spin-polarised) on 4 vCPUs (AMD EPYC), summing to 2.1 min.", "r²SCAN single point, 10 runs (spin-polarised): from 18 s (15 atoms, 192 k-points, light settings) to 1.9 min (30 atoms, 96 k-points, light settings) on 16 vCPUs (AMD EPYC), summing to 7.7 min.", "r²SCAN relaxation, 3 runs (15 atoms, 160 k-points, spin-polarised): from 32 s (5 steps) to 46 s (4 steps) on 16 vCPUs (AMD EPYC), summing to 1.9 min.", "r²SCAN single point with band energies (15 atoms, 320 k-points, bands at 204 k-points, spin-polarised): 91 s on 16 vCPUs (AMD EPYC).", "r²SCAN single point with density of states (15 atoms, 81 k-points, 648-point k-mesh for the density of states, spin-polarised): 31 s on 16 vCPUs (AMD EPYC).", "r²SCAN+SOC single point with density of states (15 atoms, 81 k-points, 648-point k-mesh for the density of states): 1.8 min on 16 vCPUs (AMD EPYC).", "Together these used 3.7 vCPU-hours."]}}